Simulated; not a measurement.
{"formula": "RbLaMgBr6", "space_group": "P-31c", "property": "effective masses", "method": {"name": "r²SCAN+rVV10 without spin–orbit coupling or phonons, as the bare bands' conductivity masses, averaged over each edge's carriers at 300 K", "program": "The DFT code and BoltzTraP2 26.3.1"}, "notes": ["A carrier's mass is the harmonic mean over directions.", "The distance to the next band is the least at one k-point, among the states within 0.1 eV of the edge.", "Spin–orbit coupling splits a degenerate valence top, and can make the holes' density-of-states mass lighter.", "Values are capped at 50 mₑ. A heavier mass is only rough, and the interpolation's noise can make it far too light.", "The remaining notes are on the crystal's structure and ground state.", "The gap of a halide in r²SCAN+rVV10 is typically 25 to 35% too narrow, by our tests."], "caution": "Some of these results are doubtful; see the notes after them.", "structure": {"cell": {"a": 7.336, "c": 14.213}, "sites": [["Rb", "2b", 0, 0, 0], ["La", "2c", "1/3", "2/3", 0.25], ["Mg", "2d", "2/3", "1/3", 0.25], ["Br", "12i", 0.0266, 0.3863, 0.6374]], "relaxed_in": "r²SCAN+rVV10", "starting_structure": "a calculated one from the Alexandria database"}, "values": {"electron_mass_mₑ": "over 50", "electron_masses_by_direction_mₑ": {"in the ab plane": "over 50", "along c": "over 50"}, "electron_density_of_states_mass_mₑ": 47, "effective_density_of_conduction_states_at_300_K_per_cm3": 8.1e+21, "conduction_bottom_at": "Γ", "distance_to_the_next_conduction_band_eV": 0.0, "hole_mass_mₑ": 8.7, "hole_masses_by_direction_mₑ": {"in the ab plane": 12, "along c": 5.7}, "hole_density_of_states_mass_mₑ": 15, "effective_density_of_valence_states_at_300_K_per_cm3": 1.4e+21, "valence_top_at": "Γ", "distance_to_the_next_valence_band_eV": 0.0}, "ground_state": {"method": "r²SCAN+rVV10", "program": "dft", "energy_above_hull_meV_per_atom": 73, "magnetic_order": "none"}, "notes_on_the_results": {"notes": ["Electrons, whose edge lies at Γ: 400 mₑ in the ab plane and 3400 along c, with a harmonic mean of 570. Their density-of-states mass, with all bands and valleys, is 47.1 mₑ. At the edge's own wavevector, the next band lies 0.01 eV higher. Among the states within 0.1 eV of the edge, that vertical distance falls to zero.", "Two bands meet at the valence top, to within 5 meV."], "on_the_method": {"known_error": "We have no test on bands as narrow as its electrons' and holes', whose masses depend strongly on the functional, and whose real carriers often hop as small polarons."}}, "run_times": {"this_property": ["r²SCAN+rVV10 single point with band energies, 5 runs (18 atoms, 18 k-points): from 7 s (bands at 17 k-points) to 55 s (bands at 320 k-points) on 16 vCPUs, summing to 2.1 min.", "BoltzTraP2, band interpolation and Boltzmann transport (18 atoms, 32 bands, 150 irreducible k-points): 5 s on 4 vCPUs (AMD EPYC).", "Together these used 34 vCPU-minutes."]}}